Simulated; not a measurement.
{"formula": "Ca4HfN4", "space_group": "P-1", "property": "band gap under pressure", "method": {"name": "r²SCAN, from cells of slightly less and more volume with the shape and atoms relaxed, at 0 K", "program": "dft", "known_error": "In our tests of r²SCAN on nine mostly stiff crystals without moments, the gap's dE/d ln V was on average 1.0 eV from the measured one and its dE/dP 7 meV per GPa, though a soft crystal's error per GPa can be many times that."}, "notes": ["The slopes leave out spin–orbit coupling, which can change them.", "The remaining notes are on the crystal's structure and ground state.", "The gap in r²SCAN is typically 20 to 30% too narrow, by our tests."], "structure": {"cell": {"a": 6.095, "b": 6.099, "c": 9.253, "alpha": 84.8, "beta": 70.78, "gamma": 68.45}, "sites": [["Ca", "2i", 0.0407, 0.2462, 0.4032], ["Ca", "2i", 0.2639, 0.2444, 0.9924], ["Ca", "2i", 0.3099, 0.7311, 0.8075], ["Ca", "2i", 0.4505, 0.2635, 0.5738], ["Hf", "2i", 0.1062, 0.7192, 0.2367], ["N", "2i", 0.0741, 0.4878, 0.802], ["N", "2i", 0.1848, 0.0155, 0.6159], ["N", "2i", 0.3029, 0.5141, 0.3779], ["N", "2i", 0.3061, 0.8459, 0.0477]], "relaxed_in": "r²SCAN", "starting_structure": "a calculated one from the Materials Project"}, "values": {"gap_slope_with_pressure_meV_per_GPa": 25.7, "gap_slope_with_log_volume_eV": -2.41, "least_direct_gap_slope_with_log_volume_eV": -1.99, "hydrostatic_bulk_modulus_GPa": 94.0}, "ground_state": {"method": "r²SCAN", "program": "dft", "energy_above_hull_meV_per_atom": 0, "band_gap_eV": 1.63, "band_gap_with_spin_orbit_eV": 1.63, "magnetic_order": "none"}, "notes_on_the_results": {"notes": ["With 2% less and more volume (steps of 0.02 in ln V), and the shape and atoms relaxed, the pressure changes by +1.95 and −1.81 GPa, which is a bulk modulus of 94.0 GPa. Each 1% of volume changes a by 0.33%, b by 0.31% and c by 0.34%, and the angles too.", "The r²SCAN gap changes by +48 meV when squeezed and by −48 meV when stretched, so dE/d ln V is −2.41 eV and dE/dP is 25.7 meV per GPa.", "The least direct gap changes by +40 meV when squeezed and by −40 meV when stretched, so its dE/d ln V is −1.99 eV and its dE/dP is 21.2 meV per GPa."]}, "run_times": {"this_property": ["r²SCAN relaxation in a fixed cell, 9 runs (18 atoms, 140 k-points): from 19 s (1 step) to 46 s (4 steps) on 16 vCPUs (AMD EPYC), summing to 5.0 min.", "r²SCAN single point with band energies, 3 runs (18 atoms, 32 k-points, bands at 95 k-points): 13 to 16 s each on 16 vCPUs (AMD EPYC), summing to 45 s.", "Together these used 91 vCPU-minutes."]}}